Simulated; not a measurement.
{"formula": "C26H32N10NiS2", "space_group": "P-1", "property": "electric field gradients and quadrupole couplings", "method": {"name": "r²SCAN+rVV10", "program": "our DFT code", "known_error": "In our tests on 74 crystals, none a known magnet or with a U, 83 quadrupole couplings lay typically 10% from the measured ones, but small ones can be far off, and in four salts with nearly degenerate d orbitals Fe's Mössbauer splittings were mostly 1.6 to 3 times too large."}, "notes": ["The gradients are for atoms at rest. Vzz is the tensor's principal value of largest size. A coupling is the size of eQVzz/h, for the isotope's tabulated quadrupole moment Q (Stone, IAEA, INDC(NDS)-0833, 2021). A site's number counts its element's sites in the structure's order.", "The gradient at Ni is less sure than the known error says. In our repeats of gradients over 0.3 × 10²¹ V/m² that passed our other checks, our DFT code's and VASP's sizes differed by over a quarter at 17 of 48 sites of Ni and 12 of 44 of Ir, against 4% of all others.", "The gradients are those of the magnetic state, whose order, uneven filling of the orbitals or slight distortion can give a site a gradient or an asymmetry that the structure's symmetry forbids. Where it makes a site's atoms differ, the largest is given. An NQR line leaves out the hyperfine field of that order, which would split it.", "Our tests had no ²H, and no ¹⁴N in a molecule. Where water or a CH₃, NH₃ or NH₄ group turns, a measured coupling is an average, and can be far smaller.", "The remaining notes are on the crystal's structure and ground state.", "Without a U, the gap in r²SCAN+rVV10 of a compound with moments on an open d shell can be several times too narrow.", "r²SCAN+rVV10 can choose the wrong magnetic order, or give one to a crystal that really has none."], "caution": "Some of these results are doubtful; see the notes after them.", "structure": {"cell": {"a": 8.449, "b": 9.304, "c": 10.256, "alpha": 70.46, "beta": 67.9, "gamma": 87.84}, "sites": [["Ni", "1a", 0, 0, 0], ["C", "2i", 0.0742, 0.2716, 0.0995], ["C", "2i", 0.1108, 0.2838, 0.7081], ["C", "2i", 0.1263, 0.0751, 0.6581], ["C", "2i", 0.1969, 0.1918, 0.5236], ["C", "2i", 0.2506, 0.478, 0.448], ["C", "2i", 0.2611, 0.8613, 0.4173], ["C", "2i", 0.3137, 0.8055, 0.9361], ["C", "2i", 0.2982, 0.9365, 0.2536], ["C", "2i", 0.3729, 0.8526, 0.4817], ["C", "2i", 0.3842, 0.0464, 0.876], ["C", "2i", 0.4366, 0.4851, 0.352], ["C", "2i", 0.4989, 0.5312, 0.2032], ["C", "2i", 0.4893, 0.8282, 0.8692], ["N", "2i", 0.0708, 0.1864, 0.0377], ["N", "2i", 0.0726, 0.1337, 0.7722], ["N", "2i", 0.1856, 0.3239, 0.5569], ["N", "2i", 0.2501, 0.9427, 0.9399], ["N", "2i", 0.4684, 0.0181, 0.1679], ["H", "2i", 0.0898, 0.3654, 0.7657], ["H", "2i", 0.112, 0.954, 0.68], ["H", "2i", 0.1291, 0.811, 0.4853], ["H", "2i", 0.1749, 0.5121, 0.3783], ["H", "2i", 0.2307, 0.5546, 0.5124], ["H", "2i", 0.2533, 0.1939, 0.4097], ["H", "2i", 0.2054, 0.0179, 0.2357], ["H", "2i", 0.2301, 0.7008, 0.9812], ["H", "2i", 0.2841, 0.8515, 0.2052], ["H", "2i", 0.3341, 0.7959, 0.6018], ["H", "2i", 0.3796, 0.1671, 0.8593], ["H", "2i", 0.4152, 0.566, 0.1421], ["H", "2i", 0.3652, 0.4648, 0.8622], ["H", "2i", 0.4135, 0.2491, 0.1521], ["H", "2i", 0.5053, 0.9025, 0.4188], ["H", "2i", 0.5212, 0.4467, 0.412], ["S", "2i", 0.0804, 0.3858, 0.1881]], "relaxed_in": "r²SCAN+rVV10", "starting_structure": "a measured one from the Crystallography Open Database"}, "values": {"sites": {"Ni": {"Vzz_1e21_V_per_m2": -2.38, "asymmetry": 0.99, "isotope": "61Ni", "quadrupole_coupling_size_MHz": 9.33, "highest_NQR_line_MHz": 5.37}, "C1": {"Vzz_1e21_V_per_m2": -3.15, "asymmetry": 0.03}, "C2": {"Vzz_1e21_V_per_m2": -2.01, "asymmetry": 0.29}, "C3": {"Vzz_1e21_V_per_m2": -2.06, "asymmetry": 0.16}, "C4": {"Vzz_1e21_V_per_m2": -2.38, "asymmetry": 0.54}, "C5": {"Vzz_1e21_V_per_m2": 3.34, "asymmetry": 0.28}, "C6": {"Vzz_1e21_V_per_m2": 2.83, "asymmetry": 0.68}, "C7": {"Vzz_1e21_V_per_m2": -2.03, "asymmetry": 0.12}, "C8": {"Vzz_1e21_V_per_m2": 3.41, "asymmetry": 0.17}, "C9": {"Vzz_1e21_V_per_m2": 2.79, "asymmetry": 0.34}, "C10": {"Vzz_1e21_V_per_m2": -1.87, "asymmetry": 0.25}, "C11": {"Vzz_1e21_V_per_m2": 2.6, "asymmetry": 0.83}, "C12": {"Vzz_1e21_V_per_m2": 3.26, "asymmetry": 0.28}, "C13": {"Vzz_1e21_V_per_m2": -2.33, "asymmetry": 0.62}, "N1": {"Vzz_1e21_V_per_m2": -3.1, "asymmetry": 0.02, "Vzz_axis": "towards a neighbouring C", "isotope": "14N", "quadrupole_coupling_size_MHz": 1.53, "highest_NQR_line_MHz": 1.16}, "N2": {"Vzz_1e21_V_per_m2": -5.72, "asymmetry": 0.28, "Vzz_axis": "at 52° to its shortest bond (to C)", "isotope": "14N", "quadrupole_coupling_size_MHz": 2.83, "highest_NQR_line_MHz": 2.32}, "N3": {"Vzz_1e21_V_per_m2": -4.91, "asymmetry": 0.21, "Vzz_axis": "at 88° to its shortest bond (to C)", "isotope": "14N", "quadrupole_coupling_size_MHz": 2.43, "highest_NQR_line_MHz": 1.95}, "N4": {"Vzz_1e21_V_per_m2": -5.64, "asymmetry": 0.32, "Vzz_axis": "at 52° to its shortest bond (to C)", "isotope": "14N", "quadrupole_coupling_size_MHz": 2.79, "highest_NQR_line_MHz": 2.32}, "N5": {"Vzz_1e21_V_per_m2": -4.94, "asymmetry": 0.16, "Vzz_axis": "at 86° to its shortest bond (to C)", "isotope": "14N", "quadrupole_coupling_size_MHz": 2.44, "highest_NQR_line_MHz": 1.93}, "H1": {"Vzz_1e21_V_per_m2": 2.81, "asymmetry": 0.1, "isotope": "2H", "quadrupole_coupling_size_MHz": 0.194, "highest_NQR_line_MHz": 0.151}, "H2": {"Vzz_1e21_V_per_m2": 2.99, "asymmetry": 0.07, "isotope": "2H", "quadrupole_coupling_size_MHz": 0.207, "highest_NQR_line_MHz": 0.159}, "H3": {"Vzz_1e21_V_per_m2": 2.76, "asymmetry": 0.04, "isotope": "2H", "quadrupole_coupling_size_MHz": 0.191, "highest_NQR_line_MHz": 0.145}, "H4": {"Vzz_1e21_V_per_m2": 2.67, "asymmetry": 0.06, "isotope": "2H", "quadrupole_coupling_size_MHz": 0.185, "highest_NQR_line_MHz": 0.141}, "H5": {"Vzz_1e21_V_per_m2": 2.63, "asymmetry": 0.06, "isotope": "2H", "quadrupole_coupling_size_MHz": 0.182, "highest_NQR_line_MHz": 0.139}, "H6": {"Vzz_1e21_V_per_m2": 3.01, "asymmetry": 0.1, "isotope": "2H", "quadrupole_coupling_size_MHz": 0.208, "highest_NQR_line_MHz": 0.161}, "H7": {"Vzz_1e21_V_per_m2": 2.67, "asymmetry": 0.09, "isotope": "2H", "quadrupole_coupling_size_MHz": 0.184, "highest_NQR_line_MHz": 0.142}, "H8": {"Vzz_1e21_V_per_m2": 2.88, "asymmetry": 0.08, "isotope": "2H", "quadrupole_coupling_size_MHz": 0.199, "highest_NQR_line_MHz": 0.154}, "H9": {"Vzz_1e21_V_per_m2": 2.65, "asymmetry": 0.09, "isotope": "2H", "quadrupole_coupling_size_MHz": 0.183, "highest_NQR_line_MHz": 0.142}, "H10": {"Vzz_1e21_V_per_m2": 2.88, "asymmetry": 0.03, "isotope": "2H", "quadrupole_coupling_size_MHz": 0.199, "highest_NQR_line_MHz": 0.151}, "H11": {"Vzz_1e21_V_per_m2": 2.89, "asymmetry": 0.1, "isotope": "2H", "quadrupole_coupling_size_MHz": 0.2, "highest_NQR_line_MHz": 0.154}, "H12": {"Vzz_1e21_V_per_m2": 2.86, "asymmetry": 0.05, "isotope": "2H", "quadrupole_coupling_size_MHz": 0.197, "highest_NQR_line_MHz": 0.151}, "H13": {"Vzz_1e21_V_per_m2": 2.85, "asymmetry": 0.04, "isotope": "2H", "quadrupole_coupling_size_MHz": 0.197, "highest_NQR_line_MHz": 0.15}, "H14": {"Vzz_1e21_V_per_m2": 2.87, "asymmetry": 0.1, "isotope": "2H", "quadrupole_coupling_size_MHz": 0.199, "highest_NQR_line_MHz": 0.154}, "H15": {"Vzz_1e21_V_per_m2": 2.86, "asymmetry": 0.05, "isotope": "2H", "quadrupole_coupling_size_MHz": 0.197, "highest_NQR_line_MHz": 0.15}, "H16": {"Vzz_1e21_V_per_m2": 2.84, "asymmetry": 0.06, "isotope": "2H", "quadrupole_coupling_size_MHz": 0.196, "highest_NQR_line_MHz": 0.15}, "S": {"Vzz_1e21_V_per_m2": 21.3, "asymmetry": 0.03, "isotope": "33S", "quadrupole_coupling_size_MHz": 35.7, "highest_NQR_line_MHz": 17.9}}}, "ground_state": {"method": "r²SCAN+rVV10", "program": "our DFT code", "energy_above_hull_meV_per_atom": 226, "magnetic_order": "ferromagnetic", "kind_of_order_is_decided_in_this_method": false}, "notes_on_the_results": {"notes": ["By Löwdin's projections, N2's p orbital along the axis of Vzz holds 1.53 electrons, and the two across it 1.21 each on average; N4's p orbital along the axis of Vzz holds 1.53 electrons, and the two across it 1.22 each on average; N5's p orbital along the axis of Vzz holds 1.46 electrons, and the two across it 1.19 each on average. These counts move charge from anions to cations, so they compare only between sites with like neighbours, and to about 0.03 electron. In our tests such counts followed large changes of a gradient, but not always those of about 10%.", "Where the asymmetry is near 1, Vzz's sign and axis say little.", "The remaining notes are on the crystal's structure and ground state.", "Its volume ends 7% smaller than in the measured structure from which it began. The calculation leaves out thermal and zero-point expansion.", "The magnetic order is undecided, since the lowest states are too close to rank with confidence. The spins lie 8.4 Å or more apart and hardly couple, so they would be paramagnetic at all but the lowest temperatures."]}, "run_times": {"this_property": ["Our DFT code, r²SCAN+rVV10 single point with electric field gradients (71 atoms, 64 k-points, spin-polarised): 2.3 min on 16 vCPUs (Intel Xeon).", "Our DFT code, r²SCAN+rVV10 single point (71 atoms, 64 k-points, spin-polarised): 3.0 min on 16 vCPUs (Intel Xeon).", "Together these used 85 vCPU-minutes."]}}